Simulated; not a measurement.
{"formula": "BaTaF7", "space_group": "Pa-3", "property": "point defect", "of": {"defect": "S on F's site", "site": ["F", "24d", 0.0529, 0.1178, 0.2561]}, "method": {"name": "r²SCAN supercell at one k-point, searched from several starting structures in PBEsol, relaxed in VASP, given its energies by single points in our DFT code, corrected for its size, and set against HSE06's band edges", "program": "VASP 6.6.1 for the supercells' structures, with our DFT code for their energies, our DFT code for the band edges and the permittivity, and pydefect 0.10.1 for the correction", "known_error": "Twenty-four acceptors' levels were 0.26 eV from measured ones on average, and mostly too deep; formation energies were 0.5 eV off for Schottky and Frenkel pairs, nearly all in halides, and a like calculation of neutral oxygen vacancies was 0.8 eV off. All those tests but the oxygen vacancies' had VASP's energies for the supercells, and not our DFT code's. The cells weren't relaxed again in our DFT code, which would usually change the energies only slightly. A capture's relaxation and emission peak are more sensitive to that."}, "notes": ["Charges from +3 to −1 were calculated, in a supercell of 72 atoms whose images lie 9.9 Å apart. There, at one mean-value k-point, away from Γ, VASP relaxed 18 defect structures with PBEsol, and then, with r²SCAN, the best at each charge that the defect held. A relaxation stops, often at its first step in the second functional, once it is predicted to gain under 4 meV more in the first or 8 meV in the second, and that gain is counted. One that runs out of steps may have up to 50 meV left. The size correction (after Kumagai and Oba) uses a static permittivity of 10.0. Of three sites it is on the one that is lowest at a charge of −1, by 0.22 and 0.38 eV in PBEsol. Its other charges were started only there, and on another site its levels may differ.", "The remaining notes are on the crystal's structure and ground state.", "The gap of a halide in r²SCAN is typically 25 to 35% too narrow, by our tests."], "caution": "Some of these results are doubtful; see the notes after them.", "values": {"host_band_gap_eV": 8.06, "stable_charges": [3, 1, 0, -1], "further_charges_may_be_stable": true, "transition_levels": [{"charges": "+3/+1", "above_valence_band_eV": 3.19, "below_conduction_band_eV": 4.87}, {"charges": "+1/0", "above_valence_band_eV": 3.78, "below_conduction_band_eV": 4.28}, {"charges": "0/-1", "above_valence_band_eV": 4.84, "below_conduction_band_eV": 3.22}], "formation_energy_with_fermi_level_at_valence_band_top_eV": {"+3": null, "+2": -3.85, "+1": null, "0": 2.58, "-1": 7.42}, "formation_energy_with_fermi_level_in_mid_gap_eV": 2.58, "growth_for_these_energies": {"favours_the_defect": "most", "chemical_potentials_from_elements_at_0_K_eV": {"S": 0.0, "F": -3.65}, "in_equilibrium_with": ["elemental S", "solid TaS₃", "solid Ba₅Ta₄S₁₅ from our own calculations"]}, "unpaired_electrons": {"+3": null, "+1": null, "0": 1, "-1": 0}, "capture_of_a_carrier": {"charge_before": -1, "captures": "hole", "zero_phonon_line_eV": 4.84, "relaxation_energy_eV": 1.58, "mean_phonon_energy_meV": 37, "huang_rhys_factor": 42.9, "classical_barrier_to_nonradiative_capture_eV": 1.68, "emission_peak_if_radiative_eV": 3.26, "emission_width_at_300_K_eV": 0.73}}, "structure": {"cell": {"a": 9.908}, "sites": [["Ba", "4a", 0, 0, 0], ["Ba", "4b", 0.5, 0.5, 0.5], ["Ta", "8c", 0.2234, 0.2234, 0.2234], ["F", "8c", 0.3358, 0.3358, 0.3358], ["F", "24d", 0.0529, 0.1178, 0.2561], ["F", "24d", 0.1008, 0.1348, 0.7747]], "relaxed_in": "r²SCAN", "starting_structure": "a calculated one from the Materials Project"}, "ground_state": {"method": "r²SCAN", "program": "our DFT code", "energy_above_hull_meV_per_atom": 0, "magnetic_order": "none"}, "notes_on_the_results": {"notes": ["Aligned by the mean electrostatic potential, HSE06's valence-band top lies 1.09 eV below r²SCAN's, and its conduction-band bottom 0.48 eV above r²SCAN's, whose gap is 6.49 eV with the supercell's settings. These values leave out spin–orbit coupling, which narrows the ground state's gap by 0.06 eV. Unless it is said below, a deep level stays put while those edges move, so its depth changes by that edge's shift.", "The formation energies and levels are from single points in our DFT code with r²SCAN, at the same k-point, on the structures that VASP relaxed: the perfect cell's and the defect's at charges of +3, +2, +1, 0 and −1. The elements' energies are our DFT code's too, as the chemical potentials are. The structures, the spins, the orbitals that decide which states count and the relaxation that follows a capture are VASP's. So are r²SCAN's own gap and band edges above, and the energy by which the perfect crystal traps a carrier, which therefore compares only roughly with the energies here.", "The level (+3/+1) takes more than one electron at once (negative U), and there the charge +2 lies 0.54 eV higher.", "At a charge of −1, it has 2 Ta at 2.34 to 2.76 Å, 3 F at 2.75 to 2.83 Å and 2 Ba at 2.91 to 3.04 Å, where F had 1 Ta at 2.01 Å, 3 F at 2.45 to 2.81 Å and 2 Ba at 2.73 to 2.84 Å (of which 1 F is now 2.89 Å away), and lies 0.5 Å off the site. At a charge of 0, with one unpaired electron and 78% of the atoms' spin on one S, it has 1 Ta at 2.46 Å, 8 F at 2.64 to 2.94 Å and 2 Ba at 2.96 to 3.04 Å, where F had 1 Ta at 2.01 Å, 6 F at 2.45 to 2.95 Å and 2 Ba at 2.73 to 2.84 Å, and lies 0.3 Å off the site. At a charge of +1, it has 2 F at 1.85 to 2.13 Å, where F had 1 Ta at 2.01 Å, 1 F at 2.45 Å and 2 Ba at 2.73 to 2.84 Å (of which 2 Ba are now 3.01 to 3.12 Å away, 1 Ta is now 2.42 Å away and 1 F is now 2.85 Å away), and 3 F atoms have moved 0.5 to 0.7 Å off their sites. At a charge of +3, it has 2 F at 1.58 to 1.60 Å, where F had 1 Ta at 2.01 Å, 1 F at 2.45 Å and 2 Ba at 2.73 to 2.84 Å (of which 2 Ba are now 3.28 to 3.39 Å away and 1 Ta is now 2.47 Å away), and lies 0.9 Å off the site, and 2 F atoms have moved 1.9 Å off their sites.", "At a charge of −1 the defect can capture a hole from the valence-band top, which frees 4.84 eV. The atoms then move, by 6.4 amu^½ Å in mass-weighted distance, and give 1.58 eV to phonons, so the emission peaks at 3.26 eV. Of that relaxation, 0.58 eV is the correction for the cell's size, mostly for the ions' polarisation beyond it. The motion and its forces are only those within the cell. By the forces that set off that motion, the phonons' mean energy is 37 meV, and so the Huang–Rhys factor is 43. That makes the band 0.57 eV wide at half its height in the cold, and 0.73 eV at 300 K. The two states' parabolas cross 1.7 eV up, which is the classical barrier to capture without light. Any error in HSE06's gap passes into these energies. Stiff modes rule the phonons' mean energy, so the Huang–Rhys factor is a lower bound. The hole is taken from its band's edge, though by this method it first traps itself in this crystal, by 1.89 eV, which would lower the zero-phonon line by as much. In our tests in GaN, this method's emission peaks were 0.15 to 0.9 eV too low.", "F₂ is taken as no richer than at 1000 K and 1 bar, and all else is at 0 K. With the Fermi level near enough to the valence-band top, or less than 0.65 eV below the conduction-band bottom, its energy is below zero, so it would form until it had pushed the Fermi level back.", "The size correction reaches 2.1 eV, so the energy at a charge of +3 is less sure. No charge more positive than +3 was calculated, though it may reach one, so a level may be missing, and the formation energy too high. Only the nearest neighbours are listed, so longer bonds may be left out. HSE06 often makes so wide a gap too narrow, by a few tenths of an eV or, in the widest, by over 2 eV, so levels may lie further from one edge or both than is given, and one just inside the true gap may be missed. The edges' error also passes into the formation energies of charged states, and of those with a shallow or localised carrier.", "With two or more holes, this defect may have a lower structure than the search found, since the atoms around it can then bond or move in more ways than were tried. So the values that this is likeliest to change aren't given, and the others are for the structures that were found.", "The remaining notes are on the crystal's structure and ground state.", "Learned potentials relaxed some other structures of this formula and put them higher, and DFT didn't calculate them, so one may still be lower."]}, "run_times": {"this_property": ["Our DFT code, r²SCAN single point (72 atoms, 3×3×3 k-mesh): 11 s on 16 vCPUs (AMD EPYC).", "Our DFT code, HSE06 single point with band energies (72 atoms, 2×2×2 k-mesh, bands at 2 k-points): 5.7 min on 32 vCPUs (AMD EPYC).", "Our DFT code, r²SCAN single point with band energies (72 atoms, 3×3×3 k-mesh, bands at 4 k-points): 15 s on 16 vCPUs (AMD EPYC).", "Our DFT code, r²SCAN DFPT Γ-point phonons, permittivity and Born charges with their ground state (72 atoms, 3×3×3 k-mesh, further k-points of its own for the field's response): 5.8 min on 16 vCPUs (AMD EPYC).", "pydefect, finite-size charge corrections, 21 runs: 2 to 5 s each on 4 vCPUs (Intel Xeon), summing to 58 s.", "Our DFT code, r²SCAN single point, 6 runs (72 atoms, 1 k-point): from 36 s (spin-polarised) to 78 s (spin-polarised, charged cell) on 4 vCPUs (Intel Xeon), summing to 5.2 min.", "Its runs, timed or not, include those on the perfect crystal, and any on an element, but not those behind its hull of competing phases."]}}